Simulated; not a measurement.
{"formula": "NbB", "space_group": "Cmcm", "property": "relaxed structure and ground state", "method": {"name": "r²SCAN+rVV10", "program": "dft", "in_general": "The crystal is relaxed with density functional theory in a plane-wave PAW code, using r²SCAN+rVV10, with spin. That is r²SCAN, a meta-GGA functional, with the nonlocal rVV10 term for dispersion forces. DFT starts from a learned potential's guess (PET-MAD or PET-OMat) where that lies near the starting structure, and from the starting structure too where the guess goes far. A few collinear magnetic orders are tried wherever a moment survives, and the relaxation keeps the starting symmetry unless such an order lowers it. All this is at 0 K, for perfectly ordered crystals, without zero-point energy, spin–orbit coupling or a Hubbard U."}, "values": {"volume_Å3_per_atom": 11.36, "density_g_per_cm3": 7.58, "formation_energy_eV_per_atom": -0.866, "cohesive_energy_eV_per_atom": 7.4, "band_gap_eV": 0.0, "magnetic_order": "none"}, "structure": {"cell": {"a": 3.294, "b": 8.729, "c": 3.162}, "sites": [["Nb", "4c", 0, 0.1454, 0.25], ["B", "4c", 0, 0.4415, 0.25]], "relaxed_in": "r²SCAN+rVV10", "starting_structure": "a measured one from the Crystallography Open Database", "before_relaxation": {"space_group": "Cmcm", "cell": {"a": 3.298, "b": 8.724, "c": 3.166}, "sites": [["Nb", "4c", 0, 0.146, 0.25], ["B", "4c", 0, 0.444, 0.25]]}}, "measured": ["Measured at an unlisted temperature: a = 3.298 Å, b = 8.724 Å and c = 3.166 Å (Acta Chemica Scandinavica, 1950; COD 1511254). The relaxed volume is 0.2% smaller. In the measured cell, the relaxed fractional coordinates put every atom within 0.03 Å of its measured place."], "notes_on_the_results": {"notes": ["Relaxed NbB: space group Cmcm, 4 atoms in the primitive cell, 11.36 Å³ per atom, 7.58 g/cm³", "Neighbours: Nb has 7 B (4 at 2.41, 2 at 2.43 and 1 at 2.58 Å) and 10 Nb at 2.92 to 3.29 Å. B has 2 B at 1.88 Å (114° apart) and 7 Nb (4 at 2.41, 2 at 2.43 and 1 at 2.58 Å).", "Formation energy: −0.866 eV per atom, from bcc Nb (space group Im-3m) and α-rhombohedral B (space group R-3m).", "Magnetism: no moments. No lower state came from starting with parallel spins.", "Band gap (r²SCAN+rVV10): none, so it is a metal. Its electrons could fill whole bands, but these overlap the next by at least 1.90 eV. The density of states at the Fermi level, averaged over about 0.1 eV, is 0.23 per eV per atom."]}, "run_times": {"this_calculation": ["r²SCAN+rVV10 single point, 4 runs (4 atoms): from 4 s (672 k-points, light settings) to 10 s (672 k-points, spin-polarised, light settings) on 4 vCPUs, summing to 27 s.", "r²SCAN+rVV10 relaxation (4 atoms, 864 k-points, 8 steps): 23 s on 4 vCPUs (AMD EPYC).", "r²SCAN+rVV10 relaxation (4 atoms, 4,400 k-points, 7 steps): 26 s on 16 vCPUs (AMD EPYC).", "r²SCAN+rVV10 single point with band energies (4 atoms, 972 k-points, bands at 704 k-points): 8 s on 4 vCPUs (AMD EPYC).", "Together these used 11 vCPU-minutes."]}}